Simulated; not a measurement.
{"formula": "Mn3Sb", "space_group": "Pm-3m", "property": "Raman spectrum", "method": {"name": "harmonic modes at Γ, from force constants by displacements in r²SCAN", "program": "The DFT code, with our own scripts for the modes and their symmetries", "known_error": "In our tests on 8 metals, half of 23 measured Raman lines were met within 2.1%, but three were 13 to 15% off."}, "notes": ["The magnetic order has less symmetry than the atoms, and the modes are averaged over its domains, so any splitting that it causes is left out.", "Scattering by magnons is left out.", "The k-points can move a metal's low modes far: in our tests a denser mesh raised one by half in one metal, and made a large imaginary one real in another.", "The values leave out spin–orbit coupling.", "The remaining notes are on the crystal's structure and ground state.", "r²SCAN can give a metal moments that are too large, or that the real one lacks, and can choose the wrong order.", "r²SCAN's large moments on Mn made several metals' volumes over 5% too large in our tests."], "caution": "The crystal's structure or ground state is in some doubt; see the notes after the results.", "values": {"lines_allowed_by_symmetry": 0, "strongest_line_cm-1": null, "strongest_line_percent_of_area": null, "strongest_line_efficiency_1e-9_per_cm_per_sr": 0, "total_efficiency_1e-9_per_cm_per_sr": 0, "lines": [], "optical_modes_by_where_symmetry_allows_them": {"infrared": "2T1u", "neither Raman nor infrared": "T2u"}}, "structure": {"cell": {"a": 4.022}, "sites": [["Mn", "3c", 0, 0.5, 0.5], ["Sb", "1a", 0, 0, 0]], "relaxed_in": "r²SCAN", "starting_structure": "a calculated one from the Materials Project"}, "ground_state": {"method": "r²SCAN", "program": "dft", "energy_above_hull_meV_per_atom": 57, "magnetic_order": "ferrimagnetic"}, "notes_on_the_results": {"notes": ["There is no first-order Raman line. Weaker scattering by pairs of phonons isn't calculated.", "A separate calculation of its harmonic spectrum, by frozen waves, found no imaginary mode at its own wavevectors.", "The remaining notes are on the crystal's structure and ground state.", "The crystal lies 57 meV per atom above another structure of this formula, one built by analogy with a form of Mn₃As, in space group Cmcm.", "A non-collinear magnetic order, of which none was calculated, is likely to be lower.", "In its magnetic order, a distortion strains the crystal by up to 1.5%, which is averaged out in the structure that is given."]}, "run_times": {"this_property": ["r²SCAN finite-difference Γ-point phonons with their ground state (4 atoms, 3,136 k-points, spin-polarised): 3.5 min on 16 vCPUs (AMD EPYC)."]}}